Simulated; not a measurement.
{"formula": "La2TeS2", "space_group": "P-3m1", "property": "surface energy and band edges", "of": {"face": "(0 1 -1 1)", "termination": "S, with La at 0.85 Å beneath it as cut"}, "method": {"name": "r²SCAN+rVV10 on a slab, with HSE06 for the band edges that are marked so", "program": "dft", "known_error": "In our tests on ten faces, ionisation energies were on average 0.4 eV off in HSE06 and 0.8 in r²SCAN, and up to 1.1 and 1.7 too low (MgO), and seven faces' affinities 0.3 and 0.4 eV off on average, and up to 0.9 and 1.2; the surface energy is untested."}, "notes": ["The cut breaks 4.8 La–S (2.83 Å) and 4.8 La–Te (3.42 Å) bonds per nm², for the two new faces together.", "The slab is bare and stoichiometric. A learned potential (PET-OMat) chose its cut and starting positions, from which r²SCAN+rVV10 relaxed it, with its middle held. A reconstruction may have been missed.", "The values leave out spin–orbit coupling.", "The remaining notes are on the crystal's structure and ground state.", "The gap in r²SCAN+rVV10 is typically 20 to 30% too narrow, by our tests."], "values": {"surface_energy_J_per_m2": 0.58, "ionisation_energy_eV": 5.45, "electron_affinity_eV": 3.33, "ionisation_energy_hse06_eV": 5.67, "electron_affinity_hse06_eV": 3.07, "gap_at_face_eV": 2.12, "tensile_surface_stress_averaged_over_directions_N_per_m": 1.3, "outer_atoms_move_out_from_slab_middle_A": {"S": 0.04}}, "structure": {"cell": {"a": 4.72, "c": 7.802}, "sites": [["La", "2d", "1/3", "2/3", 0.2658], ["Te", "1a", 0, 0, 0], ["S", "2d", "1/3", "2/3", 0.6365]], "relaxed_in": "r²SCAN+rVV10", "starting_structure": "a guess, made by putting other elements into another crystal's structure, and relaxing or resizing it with learned potentials", "slab": {"atoms": 30, "thickness_A": 21.7, "surface_cell": {"a": 4.72, "b": 9.12, "gamma": 105.0}}}, "ground_state": {"method": "r²SCAN+rVV10", "program": "dft", "energy_above_hull_meV_per_atom": 0, "magnetic_order": "none"}, "run_times": {"this_property": ["The learned potential PET-OMat, first guess at the structure, which DFT may not use (5 atoms): 8 s on 4 vCPUs (Intel Xeon).", "The learned potential PET-OMat, screening and relaxations of candidate slabs, 3 runs (at most 128 atoms): from 28 s (1 face) to 1.9 min (12 faces) on 16 vCPUs, summing to 3.0 min.", "r²SCAN+rVV10 relaxation in a fixed cell, 5 runs (cell with vacuum): from 7 s (15 atoms, 16 k-points, 2 steps) to 42 s (60 atoms, 6 k-points, 4 steps) on 16 vCPUs, summing to 2.0 min.", "r²SCAN+rVV10 relaxation in a fixed cell (10 atoms, 16 k-points, cell with vacuum, 4 steps): 15 s on 4 vCPUs (Intel Xeon).", "r²SCAN+rVV10 single point, 5 runs (cell with vacuum): from 13 s (20 atoms, 15 k-points) to 18 s (40 atoms, 4 k-points) on 16 vCPUs (AMD EPYC), summing to 77 s.", "r²SCAN+rVV10 single point, 7 runs: from 8 s (10 atoms, 9 k-points, cell with vacuum) to 26 s (20 atoms, 9 k-points, cell with vacuum) on 4 vCPUs (Intel Xeon), summing to 96 s.", "r²SCAN+rVV10 single point with band energies, 3 runs (cell with vacuum): from 9 s (15 atoms, 25 k-points, bands at 12 k-points) to 58 s (60 atoms, 9 k-points, bands at 14 k-points) on 16 vCPUs (AMD EPYC), summing to 1.7 min.", "r²SCAN+rVV10 single point with band energies (5 atoms, 75 k-points, bands at 1 k-point): 7 s on 4 vCPUs (Intel Xeon).", "HSE06 single point with band energies (5 atoms, 75 k-points, bands at 2 k-points): 11 s on 16 vCPUs (AMD EPYC).", "HSE06 single point, 3 runs (cell with vacuum): from 9 s (10 atoms, 9 k-points) to 1.7 min (40 atoms, 4 k-points) on 16 vCPUs, summing to 2.7 min.", "Together these used 3.0 vCPU-hours.", "These runs were for 3 cuts of its faces together."]}}